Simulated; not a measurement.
{"material": "amorphous SiO₂/largely crystalline HfO₂ with an oxide layer of Ce", "family": "dipole layers between amorphous silica and largely crystalline hafnia", "design": {"dopant": "Ce", "codopant": null, "share": 50}, "added_cations_1e14_per_cm2": {"Ce": 7.26}, "method": "Learned potentials made this structure. NEP89 quenched the two films, and PET-MAD relaxed them, and then, with every mass set to 25 u, melted the middle of the stack at 5000 K, held it at 3200 K for 4.5 ps, cooled it to 1400 K in 9 ps and then to 100 K, and relaxed it. r²SCAN at 500 eV (PAW, Γ point, dipole correction) then relaxed it for up to 12 steps, towards 0.12 eV/Å. Atoms tagged 0 stayed where the potentials put them, and those tagged 2 moved as one body. The undoped stacks' and crystalline oxides' values were calculated beforehand in the DFT code, with the same PAW files. A threshold shift is the vacuum step of a blank, which is the same stack with a layer of HfO₂, less this stack's.", "check_against_measurements": "This method missed its check: for six elements, differences between mean shifts were 0.32 V off, where 0.25 was allowed and predicting no change gives 0.44. That supports a large change's direction, and not its size. The other quantities are unchecked. No measured shift was compared for Ce.", "limits": "There is no silicon channel, gate metal or fixed charge, and the layer was put at the interface by hand. The potentials have no explicit long-range electrostatics. PET-MAD's energies favour large dipoles more than r²SCAN's do, so it probably exaggerates differences between layers. The slab's free faces can set its gap. The melt's height is fixed by an assumed volume for each oxide, which the added thickness mostly repeats.", "note": "This is one small glass. Its step scatters from glass to glass by 0.6 to 1.2 V, depending on the layer, so only the mean of many is a prediction. A state's shares are as the DFT code divides it among the atoms, and another division would give other shares.", "zero_of_the_shifts": "The blank only adds HfO₂ to HfO₂, which should shift nothing, yet its vacuum step lies 0.26 ± 0.05 V from that of the stack with no layer, for an unknown cause. So the zero of these shifts is unsure by about that much, and those from the blank were mostly more negative than the measured ones.", "threshold_shift_of_all_cells_V": {"mean": -0.481, "standard_error": 0.057, "cells": 124, "mean_from_the_stack_with_no_layer": -0.22}, "r2SCAN": {"vacuum_step_hafnia_less_silica_eV": -0.832, "slab_gap_eV": 1.019, "highest_filled_state_shares": {"O": 0.95, "Si": 0.0, "Hf": 0.04, "Ce": 0.0}, "lowest_empty_state_shares": {"O": 0.04, "Si": 0.0, "Hf": 0.0, "Ce": 0.96}, "threshold_shift_V": -0.992, "largest_force_left_eV_per_angstrom": 0.266, "dopants": {"Ce": {"effective_coordination_number": 5.33, "oxygen_bond_angstrom": 2.238, "share_of_its_oxygens_on_Si": 0.36, "share_of_its_oxygens_on_Hf": 0.56}}, "Si_O_Si_bridges": 43, "oxygens_on_one_Si": 11, "O_O_bonds": 0}, "structure_from_the_learned_potentials": {"cell_angstrom": [10.5, 10.5, 29.0], "elements": "O Si O O O O O O Si Si O O O Si O O O Si O O Si O O O Si Si O Si Si Si Si O O O O O O Si Si O Si O Si O O O O O Si Si O O O Si O O O Si O O Si O Si O O Si Si O O O O O Hf O O O Hf O O O O O O O O O Hf O Hf O O O O O O O Hf O O O O O Hf O Hf O O O Hf O Hf Hf Hf O O O Hf O Hf Hf O O O Hf Hf O Hf O Hf O O Hf O O O Hf O Hf Hf Hf O Hf O O O O O O O O Ce O Ce O O Ce O Ce O Ce Ce O O Ce O O O Ce", "tags": "110000110001111101010001101100011000100010010101110001001001010101101000212111222211222212122122111221111212222212121111211221222122111112122111111111111111111111111111", "positions_angstrom": [[9.686, 3.31, 11.963], [0.807, 1.118, 9.186], [7.84, 9.416, 5.567], [8.157, 5.403, 7.357], [1.144, 0.239, 5.814], [3.814, 4.537, 5.555], [6.482, 8.681, 10.254], [6.576, 0.819, 9.683], [5.002, 1.686, 6.09], [2.759, 5.348, 6.517], [5.724, 2.92, 5.344], [4.408, 1.877, 12.319], [4.276, 10.003, 9.857], [2.855, 9.524, 10.532], [7.208, 4.41, 11.617], [6.058, 6.785, 12.202], [7.448, 3.324, 8.865], [8.821, 4.61, 11.45], [1.737, 1.59, 7.936], [1.262, 2.177, 12.661], [8.158, 5.497, 5.729], [0.932, 2.723, 5.616], [3.029, 6.828, 5.936], [9.146, 4.904, 9.846], [9.61, 8.999, 11.7], [9.995, 9.21, 8.62], [9.785, 8.668, 10.11], [0.919, 3.195, 11.422], [6.322, 9.556, 6.133], [4.019, 7.942, 6.552], [8.679, 4.283, 8.407], [4.911, 5.76, 9.966], [9.194, 5.795, 12.496], [1.177, 5.092, 6.416], [6.14, 9.698, 7.751], [0.122, 8.522, 5.571], [1.705, 0.062, 10.056], [4.744, 5.787, 8.414], [5.435, 4.437, 5.798], [9.903, 0.354, 8.669], [6.074, 5.179, 12.489], [5.652, 0.36, 5.473], [0.051, 3.935, 6.194], [4.59, 4.502, 12.089], [9.838, 3.474, 7.589], [5.14, 2.947, 9.983], [8.956, 8.503, 7.607], [1.608, 8.513, 14.646], [1.891, 8.446, 13.062], [6.215, 2.267, 9.005], [4.578, 7.365, 7.988], [5.369, 8.294, 5.72], [9.338, 4.465, 5.24], [6.642, 8.268, 11.844], [8.583, 6.984, 5.329], [2.973, 9.179, 6.461], [0.472, 2.417, 10.049], [1.333, 9.26, 6.418], [5.412, 1.902, 7.635], [2.482, 6.922, 12.836], [9.041, 8.372, 5.985], [5.86, 9.374, 12.723], [1.845, 1.586, 6.316], [8.22, 8.326, 12.177], [5.596, 4.886, 7.36], [4.218, 3.092, 11.273], [5.844, 9.878, 9.36], [3.397, 1.702, 5.907], [1.067, 4.88, 11.6], [3.217, 5.222, 8.1], [0.969, 8.95, 7.975], [6.674, 5.241, 5.1], [6.608, 7.83, 23.474], [1.404, 4.217, 14.486], [0.064, 6.092, 23.847], [2.364, 2.695, 16.398], [8.15, 9.667, 18.671], [4.218, 2.57, 20.213], [2.506, 9.588, 23.895], [5.311, 9.579, 23.844], [2.825, 4.332, 22.071], [0.106, 4.343, 21.884], [6.149, 4.79, 14.041], [7.055, 8.047, 18.198], [2.507, 6.082, 23.888], [8.081, 0.833, 22.083], [6.607, 0.831, 23.471], [7.753, 9.584, 23.9], [0.369, 4.407, 19.745], [0.112, 0.834, 21.887], [6.747, 6.007, 19.697], [0.057, 2.595, 23.838], [2.831, 0.833, 22.079], [1.11, 0.698, 14.862], [5.362, 7.824, 21.886], [8.084, 7.837, 22.09], [2.931, 2.486, 18.36], [7.095, 6.108, 16.293], [1.651, 4.374, 18.076], [5.354, 4.329, 21.878], [2.501, 2.587, 23.889], [9.634, 8.223, 18.059], [5.593, 0.871, 19.791], [9.456, 9.59, 20.254], [0.509, 3.919, 16.319], [0.114, 7.849, 21.895], [1.676, 0.601, 18.075], [8.078, 4.339, 22.078], [3.945, 6.082, 22.361], [7.748, 2.584, 23.889], [9.196, 6.087, 22.374], [1.357, 4.336, 23.467], [3.013, 9.628, 18.714], [5.36, 0.826, 21.883], [9.527, 0.802, 18.244], [5.31, 6.075, 23.839], [5.69, 0.722, 13.371], [6.791, 2.596, 20.066], [0.359, 7.883, 19.711], [5.7, 7.798, 19.761], [5.306, 2.582, 23.836], [3.982, 5.925, 16.255], [4.191, 0.82, 18.293], [1.363, 7.837, 23.477], [1.358, 0.836, 23.472], [4.281, 6.046, 20.153], [3.947, 9.583, 22.366], [7.753, 6.08, 23.898], [9.191, 2.588, 22.364], [1.491, 6.181, 19.838], [0.063, 9.595, 23.858], [3.941, 2.583, 22.36], [1.486, 2.561, 19.818], [9.514, 6.108, 20.085], [4.326, 8.051, 18.308], [8.214, 2.499, 18.597], [9.632, 4.065, 18.108], [6.603, 4.332, 23.466], [0.38, 0.818, 19.76], [9.2, 9.588, 22.378], [2.832, 7.835, 22.082], [5.614, 4.285, 19.737], [9.47, 2.578, 20.228], [1.516, 9.58, 20.126], [6.966, 4.026, 17.954], [4.494, 0.997, 14.868], [9.287, 10.086, 15.37], [9.649, 2.692, 15.571], [9.663, 0.035, 12.142], [2.747, 9.566, 12.22], [8.268, 6.159, 17.955], [4.242, 9.64, 20.303], [0.444, 9.622, 16.245], [2.606, 7.953, 10.213], [7.012, 0.845, 18.234], [2.652, 1.998, 14.339], [0.36, 8.22, 12.438], [2.884, 5.936, 10.892], [2.695, 3.36, 10.841], [0.389, 5.905, 13.736], [5.615, 4.7, 16.075], [1.73, 8.149, 17.989], [6.736, 9.618, 20.126], [3.05, 6.199, 18.148], [4.333, 4.087, 18.149], [7.395, 1.523, 13.693], [10.312, 5.751, 15.87], [9.539, 1.428, 13.818]]}, "structure_after_r2SCAN": {"cell_angstrom": [10.5, 10.5, 29.0], "elements": "O Si O O O O O O Si Si O O O Si O O O Si O O Si O O O Si Si O Si Si Si Si O O O O O O Si Si O Si O Si O O O O O Si Si O O O Si O O O Si O O Si O Si O O Si Si O O O O O Hf O O O Hf O O O O O O O O O Hf O Hf O O O O O O O Hf O O O O O Hf O Hf O O O Hf O Hf Hf Hf O O O Hf O Hf Hf O O O Hf Hf O Hf O Hf O O Hf O O O Hf O Hf Hf Hf O Hf O O O O O O O O Ce O Ce O O Ce O Ce O Ce Ce O O Ce O O O Ce", "tags": "110000110001111101010001101100011000100010010101110001001001010101101000212111222211222212122122111221111212222212121111211221222122111112122111111111111111111111111111", "positions_angstrom": [[9.632, 3.324, 11.917], [0.808, 1.111, 9.176], [7.84, 9.416, 5.567], [8.157, 5.403, 7.357], [1.144, 0.239, 5.814], [3.814, 4.537, 5.555], [6.524, 8.712, 10.243], [6.581, 0.841, 9.69], [5.002, 1.686, 6.09], [2.759, 5.348, 6.517], [5.724, 2.92, 5.344], [4.69, 1.95, 12.314], [4.287, 9.996, 9.756], [2.883, 9.504, 10.428], [7.203, 4.464, 11.374], [6.122, 6.828, 12.175], [7.448, 3.324, 8.865], [8.823, 4.631, 11.363], [1.737, 1.59, 7.936], [1.188, 2.164, 12.67], [8.158, 5.497, 5.729], [0.932, 2.723, 5.616], [3.029, 6.828, 5.936], [9.211, 4.938, 9.789], [9.657, 9.098, 11.748], [9.995, 9.21, 8.62], [9.841, 8.742, 10.152], [0.835, 3.176, 11.447], [6.322, 9.556, 6.133], [4.019, 7.942, 6.552], [8.679, 4.283, 8.407], [4.896, 5.779, 9.968], [9.149, 5.815, 12.419], [1.177, 5.092, 6.416], [6.14, 9.698, 7.751], [0.122, 8.522, 5.571], [1.715, 0.048, 10.021], [4.744, 5.787, 8.414], [5.435, 4.437, 5.798], [9.903, 0.354, 8.669], [6.158, 5.215, 12.358], [5.652, 0.36, 5.473], [0.051, 3.935, 6.194], [4.643, 4.56, 12.084], [9.838, 3.474, 7.589], [5.12, 2.999, 9.918], [8.956, 8.503, 7.607], [1.934, 8.796, 14.551], [2.007, 8.502, 12.985], [6.214, 2.276, 8.992], [4.578, 7.365, 7.988], [5.369, 8.294, 5.72], [9.338, 4.465, 5.24], [6.713, 8.309, 11.828], [8.583, 6.984, 5.329], [2.973, 9.179, 6.461], [0.512, 2.424, 10.037], [1.333, 9.26, 6.418], [5.412, 1.902, 7.635], [2.468, 6.93, 12.769], [9.041, 8.372, 5.985], [5.947, 9.419, 12.71], [1.845, 1.586, 6.316], [8.285, 8.353, 12.173], [5.596, 4.886, 7.36], [4.317, 3.135, 11.278], [5.869, 9.894, 9.346], [3.397, 1.702, 5.907], [1.013, 4.868, 11.498], [3.217, 5.222, 8.1], [0.969, 8.95, 7.975], [6.674, 5.241, 5.1], [7.434, 8.272, 23.21], [1.432, 4.26, 14.259], [0.89, 6.534, 23.583], [2.932, 3.107, 16.134], [8.914, 10.099, 18.342], [5.014, 3.014, 19.939], [3.332, 10.03, 23.63], [6.136, 10.021, 23.579], [3.65, 4.774, 21.806], [0.931, 4.785, 21.62], [6.462, 4.695, 13.836], [7.819, 8.464, 17.901], [3.332, 6.524, 23.624], [8.906, 1.275, 21.819], [7.432, 1.273, 23.206], [8.578, 10.026, 23.636], [1.16, 4.871, 19.538], [0.937, 1.276, 21.623], [7.532, 6.442, 19.404], [0.882, 3.037, 23.574], [3.656, 1.275, 21.815], [1.316, 1.101, 14.967], [6.187, 8.266, 21.621], [8.909, 8.279, 21.825], [3.681, 2.911, 18.103], [7.89, 6.478, 15.918], [2.349, 4.817, 17.796], [6.18, 4.771, 21.613], [3.326, 3.029, 23.625], [10.419, 8.591, 17.839], [6.414, 1.328, 19.512], [10.25, 10.011, 19.978], [1.018, 4.193, 16.247], [0.939, 8.291, 21.63], [2.464, 1.033, 17.847], [8.903, 4.781, 21.813], [4.77, 6.524, 22.096], [8.573, 3.026, 23.625], [10.021, 6.529, 22.109], [2.182, 4.778, 23.203], [3.823, 10.072, 18.476], [6.185, 1.268, 21.618], [10.351, 1.166, 18.01], [6.135, 6.517, 23.575], [5.83, 0.726, 13.445], [7.595, 3.028, 19.73], [1.148, 8.315, 19.51], [6.483, 8.238, 19.486], [6.131, 3.024, 23.572], [4.712, 6.375, 16.019], [4.981, 1.279, 18.026], [2.188, 8.279, 23.213], [2.183, 1.278, 23.208], [5.08, 6.484, 19.877], [4.772, 10.025, 22.102], [8.578, 6.522, 23.634], [10.016, 3.03, 22.1], [2.303, 6.623, 19.605], [0.888, 10.037, 23.594], [4.767, 3.025, 22.095], [2.294, 3.01, 19.565], [10.321, 6.576, 19.866], [5.093, 8.488, 18.05], [9.041, 2.908, 18.192], [10.348, 4.604, 18.002], [7.428, 4.774, 23.201], [1.168, 1.253, 19.537], [10.025, 10.03, 22.114], [3.657, 8.277, 21.818], [6.404, 4.7, 19.47], [10.27, 2.967, 19.931], [2.333, 10.008, 19.889], [7.716, 4.482, 17.68], [4.451, 0.941, 14.762], [9.661, 10.308, 15.648], [9.886, 2.988, 15.999], [9.676, 0.09, 12.312], [2.86, 9.557, 12.09], [9.025, 6.589, 17.678], [5.059, 10.085, 20.034], [1.099, 9.916, 16.268], [2.616, 7.926, 10.134], [7.791, 1.273, 17.906], [2.86, 2.269, 14.131], [0.418, 8.298, 12.48], [2.844, 5.902, 10.832], [2.752, 3.332, 11.017], [0.367, 6.011, 13.618], [6.353, 5.106, 15.908], [2.491, 8.608, 17.74], [7.54, 10.066, 19.813], [3.798, 6.624, 17.899], [5.07, 4.513, 17.876], [7.51, 1.481, 14.014], [10.776, 6.029, 15.76], [9.665, 1.461, 14.109]]}, "run_times": ["melt and quench of 2 cells with the learned potential PET-MAD, 64 runs (168 atoms): 2,114 to 5,692 s each on 4 vCPUs (AMD EPYC, Intel Xeon).", "r²SCAN relaxation, 128 runs (168 atoms): 595 to 18,327 s each on 16 vCPUs (AMD EPYC, Intel Xeon).", "HSE06 single point, 4 runs (168 atoms): 548 to 1,435 s each on 16 vCPUs (AMD EPYC, Intel Xeon)."]}